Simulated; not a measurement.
{"material": "amorphous La₆₈Al₂₁Si₁₁ oxide", "family": "amorphous high-κ oxides", "design": {"base": "La", "second": "Si", "second_percent": 11, "third": "Al", "third_percent": 21, "fourth": null, "fourth_percent": 0, "nitrogen": 0}, "nominal_atomic_percent": {"Al": 8.22, "La": 26.61, "O": 60.86, "Si": 4.31}, "method": "One cell of this glass, which learned potentials quenched from the melt and DFT then relaxed. One cell's values scatter about the glass's. Springs kept the hot anions from pairing. So fast a quench leaves more disorder than a real glass has, and the composition may really crystallise or unmix. VASP then calculated the cells in r²SCAN+rVV10 at one k-point, without spin. A cell counts as relaxed if no force is over 0.15 eV/Å. A learned potential proposes how the ions follow a strain or a field, and directions in which it slides are pinned. That can leave one cell's modulus a fifth too high. The moduli are Voigt's averages, an upper bound. Neighbours are counted within 1.32 times the cation's usual distance to its three nearest anions, and their means are over the cations. The mean bond length averages each kind of bond's median. The formation energy is from the elements' crystals and molecules, whose runs had their own cutoff and k-meshes, with no correction. The electrons' responses are plain r²SCAN's. The spectrum is of independent electrons on a finer mesh, with the empty bands raised by HSE06's shift. Tauc's line is fitted where α is 30,000 to 200,000 per cm, and no gap is given where it ends well below the cells' lowest transitions. The index is at 633 nm, from ε∞ in a finite field, with that spectrum's dispersion.", "check_against_measurements": {"summary": "Against measurements on dense films and bulk glasses of oxides and oxynitrides, this method's mean error, and its root-mean-square error in a change, were: density 1% low and 5% (45 cases); Young's modulus 18% low and 21% (29 cases); index 1% high and 3% (34 cases); dielectric constant κ 3% low and 37% (76 cases); Tauc gap 13% low and 23% (31 cases, and 1 with no value). Over amorphous materials of all sorts, they were 1% high and 2% for 50 bond lengths, and 1% high and 13% for 53 coordination numbers. No formation energy or thermal conductivity was compared.", "properties": {"density": {"bar": "met", "least_change_taken_as_resolved": "12%"}, "Young's modulus": {"bar": "missed, with an error in a change of 21% (23% among films), against a bar of 11% and 64% for predicting no change", "least_change_taken_as_resolved": "26%"}, "refractive index": {"bar": "missed, with an error in a change of 4.1% among films, against a bar of 3.5% and 19% for predicting no change", "least_change_taken_as_resolved": "7%"}, "dielectric constant κ": {"bar": "missed, with an error in a change of 37% (45% among films), against a bar of 15% and 90% for predicting no change", "least_change_taken_as_resolved": "57%"}, "Tauc gap": {"bar": "missed, with an error in a change of 23%, against a bar of 9% and 39% for predicting no change", "least_change_taken_as_resolved": "26%"}, "mean bond length": {"bar": "missed, with an error in a change of 2.7% among films, against a bar of 2% and 22% for predicting no change", "least_change_taken_as_resolved": "4%"}, "mean coordination number": {"bar": "missed, with an error in a change of 13% (15% among films), against a bar of 10% and 69% for predicting no change", "least_change_taken_as_resolved": "17%"}}}, "known_limit": "In the comparison with measurements, five of nine films with much La or Zr had a calculated κ of 1.6 to 1.8 times the measured one, though two of LaLuO₃ had a third too little. So a rise in κ that comes from adding either may not be real.", "atoms_in_the_cell": {"Al": 8, "La": 26, "O": 59, "Si": 4}, "density_g_per_cm3": 5.436, "youngs_modulus_gpa": 62.856, "mean_coordination": 5.895, "mean_bond_length_angstrom": 2.313, "formation_energy_ev_per_atom": -3.566, "static_dielectric_constant": 20.756, "refractive_index": 1.947, "tauc_gap_ev": 5.429, "bulk_modulus_gpa": 83.288, "shear_modulus_gpa": 22.87, "electronic_dielectric_constant": 3.691, "hse06_gap_between_levels_at_gamma_ev": 5.081, "failures": [], "structure_from_the_learned_potential": {"cubic_cell_side_angstrom": 11.46, "positions_angstrom": {"Al": [[2.344, 2.823, 9.672], [1.818, 4.998, 7.794], [2.228, 2.028, 4.103], [0.838, 11.4, 2.381], [7.04, 4.894, 5.974], [8.966, 7.05, 6.429], [8.169, 6.23, 10.487], [5.857, 10.546, 7.137]], "La": [[0.237, 8.382, 8.151], [7.831, 8.929, 8.99], [9.481, 9.987, 5.316], [7.793, 3.276, 0.524], [2.854, 5.991, 4.098], [1.88, 6.384, 11.06], [4.155, 2.74, 1.597], [5.249, 0.731, 10.464], [5.919, 8.043, 4.89], [5.534, 4.687, 9.19], [5.401, 6.518, 0.696], [4.226, 8.631, 9.149], [3.755, 2.17, 6.811], [9.703, 0.692, 10.469], [10.45, 4.336, 9.131], [10.55, 8.858, 0.237], [7.568, 1.831, 7.807], [3.781, 9.46, 1.894], [0.079, 1.133, 7.169], [1.732, 11.007, 10.144], [11.295, 4.609, 5.365], [5.929, 0.733, 4.027], [7.348, 10.155, 1.479], [2.457, 10.034, 5.545], [0.334, 3.022, 1.147], [8.887, 6.562, 2.747]], "O": [[8.903, 7.791, 4.802], [10.601, 4.686, 2.555], [1.064, 8.574, 10.411], [1.587, 5.002, 1.685], [10.022, 2.984, 11.272], [0.99, 6.126, 8.859], [4.003, 6.461, 10.102], [6.693, 6.999, 9.849], [10.773, 0.232, 3.26], [9.49, 7.32, 10.069], [5.871, 10.519, 8.916], [5.548, 4.867, 4.983], [3.273, 7.365, 1.398], [5.767, 9.893, 3.444], [8.924, 0.76, 1.291], [5.776, 8.728, 0.734], [2.048, 1.459, 8.536], [7.381, 2.088, 5.334], [0.161, 10.102, 6.13], [0.35, 11.19, 0.679], [3.997, 2.054, 4.026], [1.893, 10.264, 3.156], [2.119, 5.75, 6.268], [7.286, 6.537, 6.499], [6.537, 6.285, 3.113], [1.1, 3.778, 10.483], [3.673, 8.159, 4.459], [5.224, 2.028, 8.517], [9.371, 8.55, 7.297], [11.243, 6.831, 1.194], [9.047, 8.708, 2.027], [3.091, 1.929, 11.006], [10.141, 5.897, 6.96], [7.558, 10.85, 6.744], [11.133, 10.853, 8.984], [3.14, 4.014, 8.545], [1.938, 1.03, 5.548], [1.72, 1.498, 2.477], [8.432, 4.45, 4.88], [9.999, 2.446, 5.668], [4.755, 0.08, 6.188], [5.525, 3.853, 11.349], [8.249, 11.323, 3.63], [0.564, 6.477, 3.75], [9.828, 2.072, 8.514], [5.394, 8.856, 6.978], [6.736, 3.927, 7.346], [8.624, 10.027, 10.824], [6.509, 3.496, 2.741], [2.401, 9.446, 7.959], [8.141, 4.599, 9.821], [7.496, 1.512, 10.256], [9.095, 2.372, 3.243], [1.674, 3.653, 4.304], [5.506, 0.833, 1.516], [4.418, 4.949, 2.578], [7.9, 5.843, 0.727], [0.619, 3.694, 7.434], [3.731, 10.235, 10.86]], "Si": [[5.838, 4.812, 3.372], [8.697, 2.822, 4.778], [0.313, 5.8, 2.312], [9.315, 0.793, 2.84]]}}, "structure_relaxed_by_dft": {"cubic_cell_side_angstrom": 11.427, "positions_angstrom": {"Al": [[2.343, 2.815, 9.655], [1.829, 5.007, 7.783], [2.248, 2.057, 4.117], [0.856, 11.417, 2.37], [6.919, 4.869, 5.955], [8.895, 6.964, 6.449], [8.148, 6.168, 10.428], [5.847, 10.499, 7.105]], "La": [[0.232, 8.356, 8.116], [7.814, 8.892, 8.971], [9.457, 9.881, 5.247], [7.739, 3.214, 0.551], [2.872, 5.976, 4.095], [1.864, 6.363, 11.04], [4.122, 2.747, 1.602], [5.229, 0.682, 10.481], [5.941, 8.019, 4.88], [5.517, 4.686, 9.166], [5.403, 6.514, 0.663], [4.195, 8.594, 9.129], [3.785, 2.225, 6.8], [9.687, 0.688, 10.418], [10.412, 4.328, 9.078], [10.524, 8.808, 0.242], [7.48, 1.81, 7.824], [3.788, 9.408, 1.942], [0.091, 1.135, 7.112], [1.729, 10.988, 10.109], [11.287, 4.641, 5.36], [5.947, 0.762, 4.032], [7.351, 10.141, 1.485], [2.485, 10.009, 5.534], [0.337, 2.996, 1.122], [8.872, 6.501, 2.714]], "O": [[8.794, 7.669, 4.81], [10.585, 4.642, 2.611], [1.073, 8.546, 10.402], [1.607, 4.968, 1.705], [9.976, 2.987, 11.23], [0.983, 6.126, 8.836], [3.984, 6.428, 10.049], [6.673, 6.972, 9.839], [10.776, 0.297, 3.257], [9.485, 7.246, 10.036], [5.882, 10.471, 8.884], [5.459, 4.986, 4.924], [3.273, 7.348, 1.336], [5.796, 9.882, 3.461], [8.918, 0.756, 1.277], [5.77, 8.727, 0.739], [2.007, 1.464, 8.522], [7.446, 2.031, 5.361], [0.165, 10.027, 6.07], [0.351, 11.249, 0.664], [4.017, 2.089, 4.023], [1.902, 10.271, 3.133], [2.146, 5.8, 6.279], [7.214, 6.464, 6.602], [6.515, 6.31, 3.043], [1.094, 3.778, 10.453], [3.691, 8.16, 4.369], [5.148, 1.981, 8.58], [9.337, 8.479, 7.267], [11.195, 6.766, 1.188], [9.039, 8.673, 2.055], [3.047, 1.905, 11.006], [10.083, 5.824, 6.987], [7.554, 10.757, 6.711], [11.099, 10.798, 8.947], [3.138, 4.014, 8.537], [1.962, 1.04, 5.539], [1.733, 1.55, 2.492], [8.345, 4.453, 4.895], [10.067, 2.511, 5.574], [4.795, 0.14, 6.183], [5.496, 3.824, 11.32], [8.255, 11.289, 3.622], [0.576, 6.486, 3.747], [9.758, 2.057, 8.436], [5.305, 8.835, 6.928], [6.425, 3.8, 7.198], [8.617, 9.984, 10.795], [6.491, 3.509, 2.762], [2.394, 9.441, 7.929], [8.068, 4.563, 9.691], [7.473, 1.473, 10.242], [9.022, 2.395, 3.206], [1.741, 3.689, 4.369], [5.548, 0.862, 1.528], [4.389, 4.953, 2.512], [7.897, 5.753, 0.695], [0.647, 3.695, 7.409], [3.717, 10.196, 10.821]], "Si": [[5.801, 4.845, 3.324], [8.701, 2.839, 4.767], [0.324, 5.76, 2.326], [9.304, 0.815, 2.832]]}}, "run_times": ["melt and quench on the learned potential PET-MAD-S 1.6 (with VASP's single points, to correct its pressure), 6 runs (97 to 100 atoms): 3,851 to 13,198 s each on 4 vCPUs (AMD EPYC, Intel Xeon).", "r²SCAN+rVV10 relaxation in VASP, 6 runs (97 to 100 atoms): 477 to 3,428 s each on 16 vCPUs (AMD EPYC, Intel Xeon).", "r²SCAN response to a field in VASP, 4 runs (97 to 100 atoms): 2,105 to 3,480 s each on 16 vCPUs (AMD EPYC, Intel Xeon).", "r²SCAN+rVV10 force constants in VASP, 4 runs (97 to 100 atoms): 1,019 to 1,586 s each on 16 vCPUs (AMD EPYC).", "r²SCAN+rVV10 elastic constants in VASP, 6 runs (97 to 100 atoms): 1,493 to 2,544 s each on 16 vCPUs (AMD EPYC, Intel Xeon).", "HSE06 levels in VASP, 4 runs (97 to 100 atoms): 264 to 482 s each on 16 vCPUs (AMD EPYC, Intel Xeon).", "r²SCAN optical spectrum in VASP, 4 runs (97 to 100 atoms): 1,035 to 2,237 s each on 16 vCPUs (AMD EPYC, Intel Xeon)."]}